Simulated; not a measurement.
{"formula": "Mn2Fe", "space_group": "Cmcm", "property": "magnetic ground state among collinear orders", "method": {"name": "r²SCAN", "program": "dft", "known_error": "On metals of V to Ni other than oxides and halides in our tests, it told rightly whether a magnet has a net moment or is an antiferromagnet in 82 of 96, made strong magnets' net moments 14% too large on average, and gave moments to 13 of 22 that have no magnetic order. Its competing phases and elements may have used any of our builds. Put on one zero, their energies agreed within 0.13 meV per atom in nine of ten, but about one magnetic run in fifty ended in another state."}, "notes": ["The moments are spins alone, and a site's is that within a sphere whose radius is about 0.4 of its atom's shortest bond.", "A label such as Mn1 counts that element's sites, in the structure's order.", "r²SCAN puts the magnetic metals Cr, Fe and Co too low in energy beside many of their compounds, so one that has been made can seem unstable, most of all where that element is among its competing phases.", "Plain r²SCAN's moments in the antiferromagnetic metals that we tested were about right where the measured ones are large, but 1 to 2 μB too high where those are about 2 μB or less. Plain r²SCAN also gives moments, small or large, to many metals that have no magnetic order.", "r²SCAN's large moments on Mn made several metals' volumes over 5% too large in our tests."], "caution": "Some of these results are doubtful; see the notes after them.", "values": {"magnetic_order": "antiferromagnetic", "kind_of_order_is_decided_in_this_method": true, "net_moment_μB_per_formula_unit": 0.0, "site_moments_μB": {"Mn1": [3.38, -3.38], "Mn2": [3.34, -3.34], "Fe": [2.74, -2.74]}, "list_of_orders": [{"order": "the ground state's order (spins opposed in none of the Fe–Fe pairs at 2.43 Å, all of the Mn1–Mn2 pairs at 2.53 Å, all of the Mn1–Mn1 pairs at 2.55 Å and none of the Fe–Mn2 pairs at 2.57 Å)", "energy_meV_per_magnetic_atom": -229}, {"order": "spins opposed in half of the Fe–Fe pairs at 2.43 Å, half of the Mn1–Mn2 pairs at 2.53 Å, half of the Mn1–Mn1 pairs at 2.55 Å and half of the Fe–Mn2 pairs at 2.57 Å", "energy_meV_per_magnetic_atom": -181}, {"order": "spins opposed in all of the Fe–Fe pairs at 2.43 Å, all of the Mn1–Mn2 pairs at 2.53 Å, none of the Mn1–Mn1 pairs at 2.55 Å and none of the Fe–Mn2 pairs at 2.57 Å", "energy_meV_per_magnetic_atom": -165}, {"order": "parallel spins", "energy_meV_per_magnetic_atom": 0}, {"order": "Fe opposed to Mn (spins opposed in none of the Fe–Fe pairs at 2.43 Å, none of the Mn1–Mn2 pairs at 2.53 Å, none of the Mn1–Mn1 pairs at 2.55 Å and all of the Fe–Mn2 pairs at 2.57 Å)", "energy_meV_per_magnetic_atom": 25}]}, "structure": {"cell": {"a": 4.215, "b": 12.135, "c": 3.041}, "sites": [["Mn", "4c", 0, 0.0843, 0.25], ["Mn", "4c", 0, 0.7486, 0.25], ["Fe", "4c", 0, 0.422, 0.25]], "relaxed_in": "r²SCAN", "starting_structure": "a calculated one from the Alexandria database"}, "ground_state": {"method": "r²SCAN", "program": "dft", "energy_above_hull_meV_per_atom": 39}, "notes_on_the_results": {"notes": ["By their coarse meshes of k-points, the list's energies can be several meV off.", "The crystal's relaxation moved far from the starting structure.", "Spins are parallel out to 2.43 Å, and opposed in all of the Mn1–Mn2 pairs at 2.53 Å and in all of the Mn1–Mn1 pairs at 2.55 Å.", "This is the lowest state found from 62 collinear starts. The list's distances and energies, per Mn or Fe atom, are from rougher runs with fewer k-points, on one structure close to the final one. With the two compared states relaxed and with the full k-points, this state lies 166 meV per Mn or Fe atom below parallel spins. The list leaves out further states, from −165 up.", "In its magnetic order, a distortion strains the crystal by up to 0.3% and shifts atoms by up to 0.06 Å, which is averaged out in the structure that is given."]}}